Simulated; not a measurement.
{"material": "amorphous Ta₅₂Si₃₃Nb₁₅ oxide", "nominal_atomic_percent": {"Nb": 4.5, "O": 70.01, "Si": 9.9, "Ta": 15.59}, "how_its_cells_were_made": "The learned potential PET-MAD-S 1.6 cooled 6 melts of about 100 atoms (starting temperature 4300 to 4500 K) at 94 to 99 K/ps, with its pressure corrected to DFT's, to 45% of their starting temperature, and then to 300 K in a few ps. VASP, in r²SCAN+rVV10 without spin, then relaxed each glass's atoms and volume at 0 K. Springs kept the hot anions from pairing. So fast a quench leaves more disorder than a real glass has, and the composition may really crystallise or unmix.", "cell": "Number 5 of 6. One cell's values scatter about the glass's.", "atoms_in_the_cell": {"Nb": 4, "O": 70, "Si": 10, "Ta": 16}, "structure": {"method": "A learned potential's quench, last relaxed in r²SCAN+rVV10 by our DFT code.", "cubic_cell_side_angstrom": 11.231, "positions_angstrom": {"Nb": [[8.79, 9.53, 7.37], [7.58, 2.1, 3.39], [0.19, 6.16, 4.96], [4.68, 10.65, 3.26]], "O": [[4.91, 9.92, 1.42], [0.46, 9.85, 2.43], [7.84, 9.39, 5.4], [1.26, 4.57, 5.13], [7.91, 7.23, 10.64], [0.66, 11.22, 4.58], [3.11, 9.51, 3.66], [10.13, 10.16, 6.22], [3.2, 2.67, 4.98], [8.09, 7.92, 3.04], [10.25, 10.74, 0.46], [5.04, 3.56, 0.63], [5.96, 4.27, 6.46], [3.98, 6.04, 0.6], [2.2, 6.66, 3.4], [4.11, 1.01, 2.46], [5.82, 9.13, 4.07], [2.75, 7.99, 8.47], [4.81, 1.9, 6.94], [0.43, 9.2, 9.73], [6.53, 11.07, 10.86], [2.34, 0.77, 6.58], [3.17, 4.42, 2.6], [8.71, 9.78, 9.42], [1.05, 5.15, 0.66], [10.1, 8.23, 7.86], [1.8, 10.72, 0.3], [1.11, 6.9, 6.5], [3.83, 5.21, 5.3], [2.6, 1.97, 9.17], [1.03, 6.83, 9.86], [9.52, 3.69, 7.16], [4.09, 0.47, 10.82], [0.76, 3.73, 9.17], [4.9, 9.25, 6.92], [8.39, 1.49, 1.88], [10.66, 5.38, 3.32], [4.39, 0.28, 4.95], [1.76, 7.96, 1.29], [0.44, 1.74, 10.93], [5.86, 2.82, 3.2], [7.3, 8.25, 7.41], [3.05, 4.55, 9.81], [8.51, 3.75, 3.35], [5.16, 3.64, 8.89], [10.83, 5.81, 8.24], [8.02, 9.56, 1.22], [4.81, 9.31, 9.98], [7.25, 2.47, 7.81], [2.64, 3.86, 7.25], [6.88, 4.87, 10.46], [9.44, 10.61, 3.54], [8.93, 1.36, 10.59], [10.71, 1.27, 7.22], [0.2, 7.99, 4.3], [1.14, 9.56, 7.29], [11.03, 1.19, 2.43], [2.65, 2.43, 1.0], [10.12, 3.59, 1.32], [8.27, 0.14, 7.54], [10.35, 7.96, 0.85], [8.67, 5.78, 1.66], [6.67, 0.11, 3.27], [8.33, 1.72, 5.16], [4.99, 6.83, 6.99], [6.22, 6.53, 4.99], [9.79, 5.96, 5.92], [9.55, 5.19, 10.42], [5.09, 6.58, 9.5], [8.23, 5.74, 8.27]], "Si": [[5.26, 5.61, 5.92], [9.54, 5.28, 7.4], [2.34, 3.52, 8.79], [10.98, 11.06, 3.27], [5.06, 10.45, 11.12], [3.68, 1.37, 5.9], [2.7, 4.09, 5.64], [9.52, 4.64, 2.44], [5.78, 3.05, 7.54], [8.09, 5.76, 9.9]], "Ta": [[0.43, 9.42, 0.27], [0.71, 7.82, 8.14], [4.2, 2.93, 2.12], [8.84, 1.87, 6.96], [2.46, 5.92, 1.59], [4.52, 8.13, 8.52], [4.94, 4.89, 10.33], [10.19, 1.77, 0.79], [6.15, 8.29, 5.87], [8.37, 10.79, 10.87], [7.78, 9.71, 3.5], [0.17, 5.23, 10.11], [8.6, 7.61, 1.16], [0.59, 11.14, 6.48], [2.35, 1.21, 10.91], [1.66, 8.48, 3.18]]}}, "density": {"method": "The volume that VASP's r²SCAN+rVV10 gave after the learned potential's quench.", "known_error": "It was 4% from the measured density (root mean square) in 45 oxide glasses and dense films.", "g_per_cm3": 5.47}, "thermal_conductivity": {"method": "Calculated by the harmonic theory of Allen and Feldman, in r²SCAN+rVV10 without spin, by our plane-wave PAW DFT code. That relaxed the cell's atoms again at its volume, to 0.003 eV/Å, and found its force constants by perturbation theory, at 500 eV and Γ. They were interpolated to 4×4×4 wavevectors, with the long-ranged forces of the Born charges. A mode's diffusivity sums its couplings to the others by the heat flux, and we gave that sum's delta function a Gaussian's standard deviation of 1.2 meV, which is four spacings of the lower half of the modes. The modes have Bose–Einstein statistics, and the structure is frozen at every temperature. Anharmonicity, the long free paths of sound waves, any electrons' heat and a film's interfaces are left out.", "known_error": "It usually reads low, and it failed its check on films. For about 55 bulk oxide glasses at room temperature, it gave a median 0.8 of the measured value, and 0.65 to 1.1 for eight in ten. About a quarter of those were measured as diffusivities, which we multiplied by our own heat capacities. For 19 oxide and nitride films the median was 0.8 too, but that range was 0.5 to 1.6, and it predicted the changes between one laboratory's films no better than assuming none. In–Zn and In–Ga–Zn oxides read 0.45 to 0.75, and no oxide of Hf or Zr could be checked. Other temperatures are nearly unchecked, and the cold values can be much lower still, as Si₃N₄'s was at 100 K.", "at_300_k_w_per_m_k": 0.637, "along_x_y_and_z_at_300_k_w_per_m_k": [0.652, 0.652, 0.606], "by_temperature_w_per_m_k": {"100 K": 0.344, "150 K": 0.455, "200 K": 0.533, "250 K": 0.592, "300 K": 0.637, "400 K": 0.699, "500 K": 0.738, "600 K": 0.764}}, "dielectric_response": {"method": "Perturbation theory in r²SCAN+rVV10 by our DFT code, on a shifted 2×2×2 mesh, with the ions' part from the harmonic modes at Γ. One soft mode can dominate that part in a cell.", "known_error": "These weren't themselves checked against measurements. In 356 oxide cells both constants were a median 2% above those of a method in VASP, whose static constant erred by about 25% against measured oxides. That one was 1.6 to 1.8 times too high for five of nine films with much La or Zr, and only 0.4 to 0.6 of the four highest measured constants, those of Nb₂O₅, SrTa₂O₆, LaLuO₃ and a bismuth borate.", "electronic_dielectric_constant": 3.59, "static_dielectric_constant": 11.9, "mean_born_charges_e": {"Nb": 6.17, "O": -2.23, "Si": 3.98, "Ta": 5.74}}, "run_times": ["r²SCAN+rVV10 relaxation, perturbation theory with a field and Allen–Feldman sums in our DFT code (100 atoms): 572 s on 16 vCPUs (AMD EPYC)."]}